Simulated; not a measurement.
{"formula": "CaMnSi", "space_group": "P4/nmm", "property": "core-level binding energy in X-ray photoemission", "of": {"line": "Mn 2p3/2"}, "method": {"name": "HSE06 without the valence electrons' spin–orbit coupling, with a core electron taken out of one atom in a supercell of 96 atoms, and the valence electrons relaxed (ΔSCF)", "program": "dft", "known_error": "In our tests without moments, this calculation in HSE06 put 15 measured lines of elements past Ti too low by 0.4 to 2.8 eV, so only differences between one element's crystals should be set against measurements."}, "notes": ["The spins were started in the crystal's antiferromagnetic order. The calculated moment on Mn, if it is real, would split the line into a multiplet. The hole's spin is lined up with it in the cheaper way, and only that one energy is given. Whether the hole leaves its atom in the same spin state isn't checked.", "Counted from the valence band's top, an energy tells as much of that top as of the atom's charge, and a spectrum that is counted from the Fermi level would lie higher.", "The energies are the calculation's own, with no measured line to set their scale. In the supercell, the DFT code's search for a lower state of the electrons was off. Satellites, vibrations and surfaces are left out.", "The remaining notes are on the crystal's structure and ground state.", "r²SCAN can choose the wrong magnetic order, or give one to a crystal that really has none."], "caution": "Some of these results are doubtful; see the notes after them.", "structure": {"origin_choice": 2, "cell": {"a": 4.197, "c": 7.06}, "sites": [["Ca", "2c", 0.25, 0.25, 0.3326], ["Mn", "2a", 0.75, 0.25, 0], ["Si", "2c", 0.25, 0.25, 0.7908]], "relaxed_in": "r²SCAN", "starting_structure": "a measured one from the Crystallography Open Database"}, "values": {"binding_energy_from_the_valence_band_top_eV": null, "counted_from": "the valence band's top"}, "ground_state": {"method": "r²SCAN", "program": "dft", "energy_above_hull_meV_per_atom": 0, "magnetic_order": "antiferromagnetic"}, "notes_on_the_results": {"notes": ["The hole leaves the supercell charged, and the permittivity with which that is corrected for couldn't be calculated. So the energies are too low, by up to about 1.5 eV in a supercell of the usual size, and aren't counted as this crystal's values. The range over the sites needs no such correction.", "These are the figures that aren't counted. Mn 638.03 eV. The same calculation in plain r²SCAN gives 641.69 eV. Part of that difference is the core's own, and alike in all of the element's crystals.", "The remaining notes are on the crystal's structure and ground state.", "Calculated moments can open a gap as narrow as this crystal's in one that is really a metal, as r²SCAN's do in TaSe₂, though a real gap may also be wider."]}, "run_times": {"this_property": ["HSE06 single point (12 atoms, 32 k-points, spin-polarised): 26 s on 16 vCPUs (Intel Xeon).", "PBEsol+U DFPT permittivity and Born charges with their ground state (12 atoms, 144 k-points, 1,296-point k-mesh for the density and further k-points of its own for the field's response, spin-polarised): 4.8 min on 32 vCPUs (Intel Xeon).", "HSE06 ΔSCF core-level binding energy from a ground state and a core-hole run (96 atoms, 4 k-points, spin-polarised): 2.4 h on 32 vCPUs (Intel Xeon).", "r²SCAN single point (12 atoms, 32 k-points, spin-polarised): 7 s on 4 vCPUs (Intel Xeon).", "r²SCAN ΔSCF core-level binding energy from a ground state and a core-hole run (96 atoms, 4 k-points, spin-polarised): 4.7 min on 16 vCPUs (AMD EPYC).", "Together these used 80 vCPU-hours."]}}